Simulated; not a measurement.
{"formula": "ZnS", "space_group": "F-43m", "property": "the optical frequencies, with the atoms that move in each", "method": {"name": "lattice dynamics at Γ, starting from the crystal as relaxed in PBE", "program": "our DFT code", "run_in": "PBE", "as_run": ["Our DFT code calculated the vibrations at Γ by perturbation theory in PBE, for the relaxed crystal."], "in_general": "The harmonic frequencies at the zone centre of the primitive cell are calculated in the ground state's own method and magnetic order, for a metal or an insulator. They leave out the longitudinal shift, anharmonicity and the rest of the zone, so they can't show that a crystal is stable. Against 15 or more crystals' measurements, r²SCAN's and HSE06's highest frequency was typically 2 or 3% off, more if soft. Our DFT code gives the force constants, or VASP the forces on displaced atoms, from which our own scripts take them. The scripts impose the crystal's symmetry and the acoustic sum rule, and find the modes."}, "notes": ["Our DFT code calculated the vibrations at Γ by perturbation theory in PBE, for the relaxed crystal."], "structure": {"cell": {"a": 5.444}, "sites": [["Zn", "4a", 0, 0, 0], ["S", "4c", 0.25, 0.25, 0.25]], "relaxed_in": "PBE", "starting_structure": "a measured one from the Crystallography Open Database"}, "values": {"lowest_optical_vibration_at_Γ_in_cm⁻¹": 260, "highest_vibration_at_Γ_without_the_longitudinal_shift_in_cm⁻¹": 260}, "notes_on_the_results": {"notes": ["Optical vibrations at Γ in cm⁻¹: 260 (×3). Its kinetic energy is 67% S and 33% Zn. In a polar crystal these are the transverse frequencies.", "Each element's frequency in cm⁻¹, if one of its atoms moved in every primitive cell, all in step, with the other atoms held, as a root mean square over sites and directions: Zn 149 and S 213. That leaves out the forces between an atom and its own copies, the nearest 3.8 Å away, so an atom that moved alone could be far faster. The root mean square of all the frequencies at Γ, with the three acoustic ones as zero, is 184 cm⁻¹."]}, "run_times": {"this_calculation": ["Our DFT code, PBE DFPT Γ-point phonons with their ground state (2 atoms, 7×7×7 k-mesh): 5 s on 4 vCPUs (Intel Xeon)."]}}